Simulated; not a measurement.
{"property": "capture of carriers at a defect's level", "host": "Hf₀.₅Zr₀.₅O₂ in hafnia's polar orthorhombic form, with Hf and Zr in alternate (001) planes", "formula": "HfZrO4", "space_group": "Pc", "defect": "C on a site of O next to Sr on a site of Hf", "symbol": "C_O–Sr_Hf", "level": "(0/-1)", "lies_on": "site 1 of O's 4 kinds (1 Hf and 2 Zr at a mean 2.11 Å in the crystal)", "method": "Every value is calculated by DFT, and not measured, in our plane-wave PAW DFT code. Each is under its method's name: the screened hybrid HSE06; DD-r²SCAN, which is r²SCAN with a share of 1/ε∞ = 0.205 of unscreened exact exchange; the middle-range hybrid HISS; or plain r²SCAN, whose gap is too narrow. The cell has 144 sites, on r²SCAN's lattice, with one mean-value k-point and smooth cutoffs centred on 510 eV (HSE06 and HISS) and 540 eV (DD-r²SCAN and r²SCAN). Each charge's start came from a search of many sites, shapes and spins in r²SCAN and HSE06, on an earlier build. HSE06 relaxed those starts. To find two states that a downhill path joins, one charge's structure is then given the other charge and relaxed. Each method relaxed both states at those spins, and followed each along the line through the minima, with closed shells kept unpolarised. Lower electronic states were searched for at both minima's structures, and not at the other points. The points take a looser SCF tolerance than the default, which moved a test's energy by under 0.2 meV. Where the carrier leaves its orbital on the defect, the difference of the two curves is extended as a straight line. Levels have Kumagai and Oba's correction (Phys. Rev. B 89, 195205), and count from that method's own band edges. The ions beyond the cell are added, as a second vibration that a point charge displaces, to the relaxation energies, Huang–Rhys factors, light, barriers and cross-sections. Cross-sections follow Alkauskas, Yan and Van de Walle (Phys. Rev. B 90, 075202), on each method's anharmonic curves. All take HSE06's electron–phonon coupling with the bands within 26 meV of the edge, uncorrected for the cell's charge, and a point charge's Sommerfeld factor at HSE06's harmonic mean mass. That analysis is by our own code. There is no spin–orbit coupling, dispersion term, vibrational entropy or narrowing of the gap by vibrations.", "lab_check": {"result": "This kind missed most of the marks that were set before it was compared with measurements. Only its levels passed. The figures are HSE06's, mostly for Si, Ge and GaN, and no gate oxide or silicon nitride was checked.", "levels": "Passed in HSE06 and DD-r²SCAN, and missed in the other two. 55 of 57 were found, and missed by 0.13 eV on average (10% of the gap), and by up to 0.67. DD-r²SCAN's missed by 0.13, HISS's by 0.18 and r²SCAN's by 0.28. Differences within a host missed by 0.14 eV, which is 90% of their mean size, though those over 0.2 eV had the right sign in 93% of pairs. The only three in oxides (Ga₂O₃ and ZnO) were all about 0.4 eV too shallow (34 to 71% of their depth). HSE06's gaps of GaN and AlN are 8% too narrow, and the other hybrids' 5 to 16% too wide. Oxides' gaps may be further off.", "relaxation_energies": "Missed. 20 were too large by 0.17 eV on average (53% of the measured mean), as an offset and not a factor, and the other hybrids' were larger still. In GaN about 0.07 eV of that comes from how the measured ones are defined. Changes within a host were good to 28%, and those over 0.1 eV had the right sign in 96% of pairs. Ten phonon energies were 37% too low, largely as they leave out the ions beyond the cell.", "light": "Missed. All 16 energies were too low, by 0.45 eV on average (17%; DD-r²SCAN's missed by 12% and HISS's by 11%) and by up to 1.3 in ZnO, though changes over 0.2 eV within a host all had the right sign. Ten widths in GaN were within 11% on average, but their order was unreliable.", "cross_sections": "Missed badly. 30 of 44 got a value. The 16 that release under three times their relaxation energy were off by a median factor of 10, and by up to 10⁵. The other 14 were off by a median factor of about 6,000, and by up to 10¹⁰ or more, nearly all too low, as were all 7 at attractive centres.", "barriers": "Missed. The cross-sections' own had a value for only 11, which missed by 0.02 eV on average, or as much as their size. Of the 16 classical barriers on the curves, 8 were under 0.1 eV, and the rest were 0.12 to 2.3 eV. So a high barrier or a small cross-section here doesn't show that the real capture is slow."}, "known_error": "A random sample, of 69 levels of 25 defects, was repeated in HSE06 in a cell about twice as large, at one k-point. In gaps over 2 eV the levels moved by 0.3% of the gap on average, the relaxation energies by 1.5% of their mean and the barriers by 5% of theirs. In narrower gaps those were 1.3%, 7% and 27%, the last mostly in a few cases. Cross-sections typically moved under twofold, but at worst by over 10⁵ (in Ge). By the later, fuller set of those repeats, about one in nine distances between the minima, and one in seven Huang–Rhys factors, moved by 10% or more. Searching 26 crossings in all coordinates changed their barriers by about 20% of their mean, and lowered 5 by over 0.1 eV. In a small cell, VASP's HSE06 repeated 172 sums of the two relaxation energies to 0.3% of their mean in the wider gaps, and to 0.5% in the narrower. In one more it ended in another electronic state, and was 55% higher. A barrier that rests on an extended curve is rough. Searching 61 defects again, with three times the random moves, found a lower state at 7 of their 183 stable charges (4%).", "definitions": "Q is the mass-weighted distance along the straight line from the higher charge's minimum (x = 0) to the lower's (x = 1). A charge's relaxation energy is its energy at the other's structure above its own minimum. Its phonon energy is from the cell's curvature along Q about that minimum, and its Huang–Rhys factor counts the phonons in its relaxation. A barrier on the curves is the least classical energy at which the two states meet, with the carrier at its band's edge. Tunnelling or a crossing off the line can make a real activation energy far lower, and a repulsive centre's field adds to it. Marcus's is (released − λ)²/4λ, for the mean relaxation energy λ, where the two are within twofold. A capture is inverted if it releases more than the final charge's relaxation energy. Light's energies are vertical ones, between the level and that band's edge. They're given where they lie in the gap and both charges keep the carrier on the defect, and don't show that it glows. A width is at half height, for a Gaussian. It takes one vibration along the line for all those in the cell, and so is narrower than they would give wherever soft and stiff ones both take part. A cross-section is for direct capture by many phonons alone, into one final structure, and is the coefficient over √(3kT/m), with the density-of-states mass. It leaves out capture through excited or hydrogen-like states, other vibrations, Auger capture and light, so a real one can be far larger. The carrier is taken to be in its band, though many oxides trap holes by themselves. A host's atom between the sites, with an empty site beside it, has sometimes just swung aside by about 1 Å, with its bonds whole. A small v is a vacancy.", "notes_with_values_in_HSE06_unless_they_name_another_method": ["In this host HSE06 traps a hole with no defect, about 0.35 eV from its band's edge. So a defect binds one only by as much as its level is deeper than that.", "Some of these results are doubtful; see the notes after them."], "band_gap_eV": {"HSE06": 5.62, "DD-r²SCAN": 6.33, "HISS": 6.49, "r²SCAN": 4.47}, "level_above_valence_band_eV": {"HSE06": 3.69, "DD-r²SCAN": 3.88, "HISS": 4.25, "r²SCAN": 2.73}, "distance_between_the_minima_u½Å": {"HSE06": 5.07, "DD-r²SCAN": 5.08, "HISS": 5.02, "r²SCAN": 5.07}, "longest_move_of_an_atom_Å": {"HSE06": 0.73, "DD-r²SCAN": 0.73, "HISS": 0.72, "r²SCAN": 0.73}, "part_of_each_relaxation_energy_from_ions_beyond_the_cell_eV": 0.29, "states": [{"charge": 0, "net_spin_μB": 0, "structure_in_HSE06": "One C lies between the sites, with 2 O at 1.48 to 1.49 Å and 2 Zr at 2.11 to 2.25 Å. One Sr lies on a 7-fold site of Hf, with 7 O at 2.26 to 2.87 Å. A 3-fold site of O is empty, 1.23 Å from the C and 2.01 Å from the Sr. Those two atoms are 3.17 Å apart.", "relaxation_energy_eV": {"HSE06": 1.93, "DD-r²SCAN": 1.93, "HISS": 2.01, "r²SCAN": 1.77}, "phonon_energy_meV": {"HSE06": 72, "DD-r²SCAN": 71, "HISS": 76, "r²SCAN": 66}, "Huang_Rhys_factor": {"HSE06": 26.0, "DD-r²SCAN": 27.0, "HISS": 26.0, "r²SCAN": 26.0}}, {"charge": -1, "net_spin_μB": 1, "structure_in_HSE06": "One C lies 0.85 Å from a 3-fold site of O, with 1 O at 1.40 Å, 2 Zr at 2.16 to 2.19 Å, 1 Sr at 2.63 Å and 1 Hf at 2.72 Å. One Sr lies on a 7-fold site of Hf, with 7 O at 2.26 to 2.92 Å and 1 C at 2.63 Å. Those two atoms are 2.63 Å apart.", "relaxation_is_a_rough_one_from_an_extended_curve_in": "HSE06, DD-r²SCAN, HISS and r²SCAN", "relaxation_energy_eV": {"HSE06": 2.8, "DD-r²SCAN": 3.08, "HISS": 3.19, "r²SCAN": 2.7}, "phonon_energy_meV": {"HSE06": 32, "DD-r²SCAN": 33, "HISS": 34, "r²SCAN": 31}, "Huang_Rhys_factor": {"HSE06": 81.0, "DD-r²SCAN": 88.0, "HISS": 88.0, "r²SCAN": 81.0}}], "electron_capture": {"reaction": "C_O–Sr_Hf(0) + e⁻ → C_O–Sr_Hf(-1)", "centre": "neutral", "energy_released_eV": {"HSE06": 1.93, "DD-r²SCAN": 2.45, "HISS": 2.24, "r²SCAN": 1.73}, "barrier_rests_on_an_extended_curve_in": "HSE06, DD-r²SCAN, HISS and r²SCAN", "barrier_on_the_curves_eV": {"DD-r²SCAN": 0.09, "HISS": "0.1 to 0.2, by where the extension begins"}, "Marcus's_barrier_eV": {"HSE06": 0.02, "DD-r²SCAN": 0.0, "HISS": 0.01, "r²SCAN": 0.03}, "absorbed_light_that_frees_the_carrier_eV": {"HSE06": 3.87, "DD-r²SCAN": 4.38, "HISS": 4.26, "r²SCAN": 3.5}, "direct_multiphonon_cross_section_at_300_K_cm²": {"HSE06": 1.8e-16, "DD-r²SCAN": 4e-15, "r²SCAN": 6.1e-17}, "its_range_among_the_hybrids_in_decades": 1.3, "in_HSE06": {"coupling_eV_per_u½Å": 0.029, "coupling_taken_at": "C_O–Sr_Hf(-1)", "Sommerfeld_factor_at_300_K": 1.0, "coefficient_at_300_K_cm³_per_s": 1.6e-09, "cross_section_cm²": {"150 K": 3.3e-17, "450 K": 6.1e-16}, "its_activation_energy_near_300_K_eV": 0.08}}, "hole_capture": {"reaction": "C_O–Sr_Hf(-1) + h⁺ → C_O–Sr_Hf(0)", "centre": "attractive", "energy_released_eV": {"HSE06": 3.69, "DD-r²SCAN": 3.88, "HISS": 4.25, "r²SCAN": 2.73}, "barrier_on_the_curves_eV": {"HSE06": "not found, as the level stops moving", "DD-r²SCAN": "not found, as the level stops moving", "HISS": "not found, as the level stops moving", "r²SCAN": "not found, as the level stops moving"}, "Marcus's_barrier_eV": {"HSE06": 0.18, "DD-r²SCAN": 0.19, "HISS": 0.26, "r²SCAN": 0.03}, "emitted_light_eV": {"HSE06": 1.75, "DD-r²SCAN": 1.95, "HISS": 2.24, "r²SCAN": 0.96}, "its_width_at_0_K_eV": {"HSE06": 0.43, "DD-r²SCAN": 0.43, "HISS": 0.43, "r²SCAN": 0.42}, "no_cross_section": "The curves give none."}, "agreement_between_methods": {"the_level_lies": {"in the gap's upper half": "HSE06, DD-r²SCAN, HISS and r²SCAN"}, "the_electron's_capture_is": {"not inverted": "HSE06, DD-r²SCAN, HISS and r²SCAN"}, "the_hole's_capture_is": {"inverted": "HSE06, DD-r²SCAN, HISS and r²SCAN"}, "range_of_λ_among_the_hybrids_as_percent_of_its_mean": 9}, "atoms_in_HSE06": {"orbital_that_takes_the_carrier": "By Löwdin's projections at x = 0.43 and one k-point, which can make like atoms differ, it has 39% on C1 (mostly p), 14% on Zr2 (mostly d), 12% on O1 (mostly p) and 5% on O2 (mostly p), and 2% on the half of the atoms that is furthest from the defect.", "bonds_and_near_distances_that_change_most_Å_from_0_to_-1": ["O1–C1 1.481 → 2.727", "C1–Sr1 3.168 → 2.627", "Hf3–C1 3.232 → 2.717", "O1–Hf2 2.367 → 2.089", "O1–Hf1 2.161 → 2.023", "O10–Zr2 2.283 → 2.418"], "columns": "atom | place at x = 0, in Å from the defect's middle | move to x = 1, in Å | moments at x = 0 and 1, in μB | Bader charges likewise", "nearest_atoms": ["C1 | 0.74 0.59 1.10 | -0.09 0.00 -0.72 | 0.00 0.50 | -0.04 -0.53", "Sr1 | -0.66 -0.74 -1.40 | 0.01 -0.02 -0.05 | 0.00 0.06 | 1.60 1.58", "O1 | 1.11 0.32 2.51 | 0.08 -0.24 0.49 | 0.00 0.02 | -1.26 -1.37", "O2 | 2.05 0.81 0.43 | -0.01 -0.02 -0.16 | 0.00 0.14 | -1.25 -1.28", "Zr1 | 1.80 -1.24 0.99 | -0.07 0.09 0.11 | 0.00 0.02 | 2.50 2.56", "Zr2 | -1.00 2.00 1.08 | 0.05 -0.07 -0.05 | 0.00 0.12 | 2.63 2.62", "O3 | -1.58 1.06 -2.39 | -0.04 -0.02 -0.04 | 0.00 0.00 | -1.35 -1.35", "O4 | -2.11 -1.98 -0.10 | 0.00 0.00 -0.01 | 0.00 0.00 | -1.37 -1.37", "O5 | 1.24 0.29 -2.38 | -0.03 0.04 -0.11 | 0.00 0.01 | -1.36 -1.35", "O6 | 0.66 -2.40 -0.20 | 0.01 0.03 0.05 | 0.00 0.01 | -1.37 -1.37", "O7 | -2.30 -1.96 -2.82 | -0.01 -0.01 -0.02 | 0.00 0.00 | -1.37 -1.37", "O8 | -2.50 0.77 0.19 | -0.02 -0.01 0.01 | 0.00 0.01 | -1.40 -1.39", "O9 | 0.60 -2.34 -2.86 | 0.00 0.00 0.00 | 0.00 0.00 | -1.38 -1.39", "O10 | 0.60 2.90 -0.28 | 0.11 0.18 -0.03 | 0.00 0.01 | -1.38 -1.37", "Hf1 | 2.04 1.95 3.58 | -0.02 -0.11 -0.01 | 0.00 0.01 | 2.78 2.77", "Hf2 | -0.65 -0.87 3.55 | 0.06 0.04 0.04 | 0.00 0.00 | 2.78 2.77", "Hf3 | 1.98 1.92 -1.57 | -0.03 0.01 -0.02 | 0.00 0.03 | 2.75 2.74", "O11 | -0.02 0.23 5.22 | -0.08 -0.07 0.18 | 0.00 0.00 | -1.38 -1.37"]}, "curves_in_HSE06": {"columns": "x | Q in u½Å | the cell's energy in eV above its own minimum, of C_O–Sr_Hf(0) | of C_O–Sr_Hf(-1). Brackets mark a point that the curve leaves out, as one charge's electrons are changing their state there or before it, and a dash one that wasn't obtained.", "points": ["-0.30 | -1.52 | 2.683 | (4.617)", "-0.24 | -1.23 | 1.455 | (3.392)", "-0.17 | -0.89 | 0.612 | (2.548)", "-0.15 | -0.75 | 0.403 | (2.338)", "0.00 | 0.00 | 0.000 | (1.906)", "0.14 | 0.73 | 0.162 | (1.818)", "0.29 | 1.45 | 0.447 | 1.502", "0.43 | 2.17 | 0.718 | 1.021", "0.57 | 2.90 | 0.954 | 0.581", "0.71 | 3.62 | 1.173 | 0.257", "0.86 | 4.35 | 1.396 | 0.064", "1.00 | 5.07 | 1.647 | 0.000", "1.21 | 6.15 | 2.110 | 0.145", "1.43 | 7.24 | 2.764 | 0.614", "1.64 | 8.31 | (3.648) | 1.414", "1.85 | 9.40 | (4.859) | 2.608"]}, "host_crystal": {"primitive_cell_Å": ["0.0000 5.0511 0.0000", "-0.0077 0.0000 5.0781", "5.2654 0.0000 -0.0080"], "supercell_matrix": [[-2, 1, -1], [1, -2, -1], [-1, -2, 1]], "nearest_image_Å": 12.5, "means_over_directions_in_r²SCAN": {"optical_permittivity": 4.88, "static_permittivity": 23.6, "mean_longitudinal_optical_phonon_meV": 83}, "masses_of_one_band_and_valley_in_HSE06": {"electron": {"density_of_states": 1.8, "harmonic_mean": 1.8}, "hole": {"density_of_states": 2.5, "harmonic_mean": 1.7}}}, "notes_on_the_results": {"notes_with_values_in_HSE06_unless_they_name_another_method": ["In C_O–Sr_Hf(0), C has left its site.", "At the other charge's structure C_O–Sr_Hf(0) has a lower electronic state than the one whose values are given: by 0.20 eV in HSE06 (net spin 2 μB), 0.37 eV in DD-r²SCAN (net spin 2 μB), 0.22 eV in HISS (net spin 0 μB) and 0.29 eV in r²SCAN (net spin 2 μB).", "This C_O–Sr_Hf(-1) lies 0.27 eV above the lowest that was found at that charge, which lies on site 2 of O's 4 kinds (2 Hf and 1 Zr at a mean 2.11 Å in the crystal). The level between the two charges' lowest states, which needs a change of site, is at 3.42 eV from the valence band's edge.", "In HSE06, DD-r²SCAN, HISS and r²SCAN the level stops moving along the line before it reaches the valence band. An excited state, which an extended curve may follow, or other motions could still take it there, so this doesn't show that holes are captured slowly.", "In HSE06, DD-r²SCAN, HISS and r²SCAN an atom moves by over 0.6 Å, so one straight vibration describes the change only roughly.", "In DD-r²SCAN and HISS the carrier changes its orbital on the defect between the minima. The curves keep to one orbital, so barriers beyond that change are less sure."]}, "run_times": ["HSE06 relaxation and search for lower electronic states in our DFT code, 4 runs (144 atoms): 28 to 50 s each on one H100.", "HSE06 in our DFT code: both charges' relaxations, the points of both curves, and the searches for lower electronic states (144 atoms): 278 s on one H100.", "HSE06 relaxation of the perfect supercell, and band edges in the primitive cell, in our DFT code (144 atoms): 24 s on one H200.", "HSE06 electron–phonon couplings with the band edges in our DFT code (144 atoms): 106 s on one H100.", "DD-r²SCAN in our DFT code: both charges' relaxations, the points of both curves, and the searches for lower electronic states (144 atoms): 332 s on one H100.", "DD-r²SCAN relaxation of the perfect supercell, and band edges in the primitive cell, in our DFT code (144 atoms): 24 s on one H200.", "HISS in our DFT code: both charges' relaxations, the points of both curves, and the searches for lower electronic states (144 atoms): 454 s on one H100.", "HISS relaxation of the perfect supercell, and band edges in the primitive cell, in our DFT code (144 atoms): 34 s on one H200.", "r²SCAN in our DFT code: both charges' relaxations, the points of both curves, and the searches for lower electronic states (144 atoms): 1,416 s on 32 vCPUs (Intel Xeon 6975P-C).", "r²SCAN relaxation of the perfect supercell, and band edges in the primitive cell, in our DFT code (144 atoms): 17 s on 32 vCPUs (AMD EPYC)."]}